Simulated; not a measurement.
{"formula": "Tl2Fe2Br7", "space_group": "Cm", "property": "magnetic ground state among collinear orders", "method": {"name": "r²SCAN+U+rVV10 (U = 2.5 eV on Fe)", "program": "dft", "known_error": "On oxides and halides with a U in our tests, it told rightly whether a magnet has a net moment or is an antiferromagnet in 158 of 184, missed measured ordered moments by 0.3 μB on average, and gave an order to 10 of 11 that really have none. Its competing phases and elements may have used any of our builds. Put on one zero, their energies agreed within 0.13 meV per atom in nine of ten, but about one magnetic run in fifty ended in another state."}, "notes": ["The moments are spins alone, and a site's is that within a sphere whose radius is about 0.4 of its atom's shortest bond.", "A label such as Fe2 counts that element's sites, in the structure's order.", "The values with spin–orbit coupling rest on a further run, with no atom moved and the spins started along c. All the others leave it out.", "In our tests on five chlorides and bromides, the gap in r²SCAN with a U was up to 1.5 eV too narrow.", "With a U, an order of the d orbitals can distort a crystal far more than it really does."], "caution": "Some of these results are doubtful; see the notes after them.", "structure": {"cell": {"a": 10.752, "b": 11.241, "c": 6.847, "beta": 110.28}, "sites": [["Tl", "4b", 0, 0.2434, 0], ["Fe", "2a", 0.1609, 0, 0.5513], ["Fe", "2a", 0.745, 0, 0.4186], ["Br", "2a", 0.1536, 0, 0.2008], ["Br", "2a", 0.5115, 0, 0.2859], ["Br", "2a", 0.8217, 0, 0.7856], ["Br", "4b", 0.1821, 0.187, 0.7185], ["Br", "4b", 0.3202, 0.3265, 0.3008]], "relaxed_in": "r²SCAN+U+rVV10 (U = 2.5 eV on Fe)", "starting_structure": "a calculated one from the Alexandria database"}, "values": {"magnetic_order": "ferrimagnetic", "kind_of_order_is_decided_in_this_method": false, "net_moment_μB_per_formula_unit": 1.0, "magnetisation_T": 0.03, "site_moments_μB": {"Fe2": 3.89, "Fe1": -3.5, "Br2": 0.14, "Br3": 0.13, "Br1": -0.04, "Br5": 0.13, "Br4": -0.04}, "with_spin_orbit": {"sizes_of_spin_moments_μB": {"Fe": {"from": 3.5, "to": 3.88}}, "net_spin_moment_μB_per_formula_unit": 0.99}, "without_it_on_the_same_k_points": {"sizes_of_spin_moments_μB": {"Fe": {"from": 3.5, "to": 3.89}}, "net_spin_moment_μB_per_formula_unit": 1.0}}, "ground_state": {"method": "r²SCAN+U+rVV10", "program": "dft", "energy_above_hull_meV_per_atom": 88}, "notes_on_the_results": {"notes": ["By their coarse meshes of k-points, the list's energies can be several meV off.", "The runs in the list of orders had another structure, spin state or filling of the orbitals than the ground state, so their energies don't measure the coupling of its spins.", "The crystal's relaxation moved far from the starting structure.", "The crystal's relaxation began in space group C2/m with 11 atoms in the primitive cell, and didn't keep that symmetry.", "The magnetic order is undecided, since the order that was lowest in rougher runs has no final run on this structure. The values are for the lowest that has one. Spins are opposed in all of the Fe1–Fe2 pairs at 4.24 Å and in all at 5.81 Å.", "This is the lowest state found from 26 collinear starts. The list's distances and energies, per Fe, are from rougher runs with fewer k-points, on one structure from earlier in the search, far from the final one. With the two compared states relaxed and with the full k-points, this state lies 2.9 meV per Fe below parallel spins. The order that is lowest in the list ends 109 meV per Fe above this one. It seems to lack the change of structure that this one has. So that difference may be no coupling of the spins, and the pattern of the opposed spins is in doubt. The list leaves out further states, from +79 up.", "This order ends lower than in the list, after a relaxation that shifts atoms by up to 1.42 Å.", "Parallel spins gain 111 meV per Fe by a distortion that changes the crystal's symmetry, to which an opposed order led, and the comparison allows for that.", "The electrons with a U may settle in several states, and this is the lowest that a search found in this cell. The orbitals with a U have less symmetry than the starting structure, and the atoms were free to follow. A run that starts from free atoms' orbitals, with high parallel spins, ends instead in another insulating state. That lies 14 meV per atom above the lowest state that a search of the orbitals finds, with both on a starting guess that a learned potential had relaxed and DFT hadn't."]}}